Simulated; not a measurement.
{"formula": "Ni6GaSi", "space_group": "P4/mmm", "property": "orbital make-up of the electronic states", "method": {"name": "r²SCAN, with Löwdin's projections of the states", "program": "our DFT code", "known_error": "In our tests on 61 crystals, our DFT code and VASP agreed within 0.05 eV on a centre and 1 point on a share nine times in ten, but another choice of orbitals often changes a share by 10 to 60% of itself, and typically moves a centre by 0.1 eV, or by 0.3 for an early metal's d and 0.7 for a metal's p."}, "notes": ["Our DFT code projects the states on free atoms' orbitals, made orthogonal by Löwdin's method, and our own script averages over energy, so counts and shares are approximate.", "A shell's centre is the mean energy of the middle 80% of its filled states, over all its element's atoms, and its marks are the means around their 10% and 90% points. Its count includes its share of the bonds, so a formally empty shell has one too.", "Energies are from the Fermi level, and states are counted down to −12 eV, or −17 for Ga 4s, Ga 4p and Si 3p. A shell may have gaps between its marks, so its centre is a mean and needn't be a level. Weight in a distant band can pull a mark far out, and the centre too.", "Densities of states are of both spins, and are converged to about 5%, except beside narrow peaks and in dips. Those at the Fermi level are averaged over about 0.1 eV, so beside a steep edge they take in its tail.", "The rest of the states lies in shells that aren't named, such as most elements' outer s, or in no orbital, as between the atoms. Most metals' empty p shells aren't projected on, so their neighbours' counts and shares take in part of that weight."], "caution": "The crystal's structure or ground state is in some doubt; see the notes after the results.", "structure": {"cell": {"a": 3.503, "c": 7.001}, "sites": [["Ni", "1a", 0, 0, 0], ["Ni", "1b", 0, 0, 0.5], ["Ni", "4i", 0, 0.5, 0.2582], ["Ga", "1c", 0.5, 0.5, 0], ["Si", "1d", 0.5, 0.5, 0.5]], "relaxed_in": "r²SCAN", "starting_structure": "a calculated one from the Materials Project"}, "values": {"filled_shells": {"Ni 3d": {"electrons_per_atom": 8.8, "centre_eV": -2.11, "lower_mark_eV": -4.1, "upper_mark_eV": -0.7}, "Ga 4s": {"electrons_per_atom": 1.3, "centre_eV": -7.37, "lower_mark_eV": -9.8, "upper_mark_eV": -1.9}, "Ga 4p": {"electrons_per_atom": 2.5, "centre_eV": -4.38, "lower_mark_eV": -7.7, "upper_mark_eV": -1.8}, "Si 3p": {"electrons_per_atom": 3.0, "centre_eV": -5.1, "lower_mark_eV": -7.5, "upper_mark_eV": -2.2}}, "states_at_the_fermi_level_per_eV_per_atom": 0.63, "mean_states_per_eV_per_atom_in_ranges_from_the_fermi_level": {"−1.5 to 0 eV": 1.84, "−0.3 to 0 eV": 0.53, "0 to 0.3 eV": 0.53, "0 to 1.5 eV": 0.44}, "shares_at_the_fermi_level_percent": {"Ni 3d": 92, "Si 3p": 2, "Ga 4s": 1, "Ga 4p": 1, "the rest": 3}, "states_at_the_fermi_level_per_eV_per_atom_of_its_element": {"Ni 3d": 0.78, "Ga 4s": 0.068, "Ga 4p": 0.061, "Si 3p": 0.089}}, "ground_state": {"method": "r²SCAN", "program": "our DFT code", "energy_above_hull_meV_per_atom": 0, "magnetic_order": "ferromagnetic"}, "notes_on_the_results": {"notes": ["Within 1.5 eV of the Fermi level the density of states, per eV and atom and averaged over about 0.1 eV, is highest (3.06) at −1.35 eV. It stays above half of that from −1.73 to −0.58 eV, which reaches beyond those 1.5 eV. Within 1.5 eV of the Fermi level it is lowest (0.30) at +0.45 eV.", "The remaining notes are on the crystal's structure and ground state.", "DFT often gives a metal weak moments that the real one lacks, so this one's may not be real."]}, "run_times": {"this_property": ["Our DFT code, r²SCAN single point with density of states (8 atoms, 500 k-points, 3,610-point k-mesh for the density of states, spin-polarised): 32 s on 16 vCPUs (AMD EPYC)."]}}